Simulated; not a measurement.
{"formula": "CaHgSiO4·H2O", "space_group": "Cc", "property": "orbital make-up of the electronic states", "method": {"name": "r²SCAN, with Löwdin's projections of the states", "program": "our DFT code", "known_error": "In our tests on 61 crystals, our DFT code and VASP agreed within 0.05 eV on a centre and 1 point on a share nine times in ten, but another choice of orbitals often changes a share by 10 to 60% of itself, and typically moves a centre by 0.1 eV, or by 0.3 for an early metal's d and 0.7 for a metal's p."}, "notes": ["Our DFT code projects the states on free atoms' orbitals, made orthogonal by Löwdin's method, and our own script averages over energy, so counts and shares are approximate.", "A shell's centre is the mean energy of the middle 80% of its filled states, over all its element's atoms, and its marks are the means around their 10% and 90% points. Its count includes its share of the bonds, so a formally empty shell has one too.", "What a shell has below the lowest energy that is counted, as in the 2s bands of N, O and F, is left out, so its count can be short.", "Energies are from the valence-band top, and states are counted down to −12 eV, or −17 for Hg 5d. A shell may have gaps between its marks, so its centre is a mean and needn't be a level. Weight in a distant band can pull a mark far out, and the centre too.", "The shares of the highest filled and the lowest empty state are means over any states that are degenerate with them. Those within 0.3 eV can differ, since a flatter band nearby can outweigh that state.", "The empty d shell of Ca is projected on for the shares, and not for the counts.", "The d shell of Ca is wide enough to take in part of the neighbours' states, so its weight in the filled states can be too high.", "These states are calculated without spin–orbit coupling, which would split Hg 5d.", "The remaining notes are on the crystal's structure and ground state.", "The gap in r²SCAN is typically 20 to 30% too narrow, by our tests."], "caution": "Some of these results are doubtful; see the notes after them.", "values": {"filled_shells": {"Hg 5d": {"electrons_per_atom": 9.8, "centre_eV": -5.32, "lower_mark_eV": -6.6, "upper_mark_eV": -2.8}, "H 1s": {"electrons_per_atom": 0.4, "centre_eV": -6.89, "lower_mark_eV": -7.6, "upper_mark_eV": -4.1}, "Si 3p": {"electrons_per_atom": 0.9, "centre_eV": -3.63, "lower_mark_eV": -6.1, "upper_mark_eV": -1.7}, "O 2p": {"electrons_per_atom": 5.2, "centre_eV": -2.58, "lower_mark_eV": -6.3, "upper_mark_eV": -0.5}}, "shares_within_0.3_eV_of_the_valence_band_top_percent": {"O 2p": 88, "Hg 5d": 6, "Ca 3d": 1, "the rest": 4}, "shares_within_0.3_eV_of_the_conduction_band_bottom_percent": {"O 2p": 28, "Hg 5d": 8, "H 1s": 1, "Si 3p": 1, "the rest": 62}, "shares_of_the_highest_filled_state_percent": {"O 2p": 88, "Hg 5d": 7, "Ca 3d": 1, "the rest": 4}, "shares_of_the_lowest_empty_state_percent": {"O 2p": 24, "Hg 5d": 8, "H 1s": 1, "the rest": 65}}, "structure": {"cell": {"a": 5.125, "b": 17.133, "c": 5.552, "beta": 104.41}, "sites": [["Ca", "4a", 0, 0.0683, 0], ["Hg", "4a", 0.0797, 0.2596, 0.233], ["H", "4a", 0.2882, 0.0787, 0.5715], ["H", "4a", 0.4652, 0.0156, 0.748], ["Si", "4a", 0.161, 0.377, 0.8593], ["O", "4a", 0.2564, 0.4631, 0.8006], ["O", "4a", 0.2656, 0.3184, 0.6645], ["O", "4a", 0.2863, 0.0422, 0.7098], ["O", "4a", 0.3066, 0.3512, 0.1503], ["O", "4a", 0.3368, 0.1307, 0.3098]], "relaxed_in": "r²SCAN", "starting_structure": "a calculated one from the Open Quantum Materials Database"}, "ground_state": {"method": "r²SCAN", "program": "our DFT code", "energy_above_hull_meV_per_atom": 29, "magnetic_order": "none"}, "notes_on_the_results": {"notes": ["The rest of the states lies in shells that aren't named, such as most elements' outer s, or in no orbital, as between the atoms. At the conduction-band bottom it is so large that the named shells are a poor description. Most metals' empty p shells aren't projected on, so their neighbours' counts and shares take in part of that weight."]}, "run_times": {"this_property": ["Our DFT code, r²SCAN single point with density of states, 2 runs (20 atoms, 180 k-points, 1,584-point k-mesh for the density of states): 1.9 to 2.8 min each on 16 vCPUs (Intel Xeon).", "Of these, the runs added for the analysis of the shells (methods run: r²SCAN) used 30 vCPU-minutes.", "Of these, the runs added for the analysis of the band edges (methods run: r²SCAN) used 45 vCPU-minutes.", "A calculation may also rest on runs that weren't added for it."]}}